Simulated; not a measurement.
{"formula": "Mg2HgZnS4", "space_group": "I-42m", "property": "Seebeck coefficient against doping and temperature", "of": {"carriers": "holes"}, "method": {"name": "Boltzmann equation at a constant relaxation time, on r²SCAN's bands with spin–orbit coupling", "program": "The DFT code and BoltzTraP2 26.3.1"}, "notes": ["BoltzTraP2 interpolated the bands from 156 k-points that symmetry leaves distinct, and misses further points near the edges by about 2 meV.", "Each mass is that of one parabolic band with as many holes and the same conductivity or Seebeck coefficient.", "The values without an axis are for grains of all orientations side by side.", "While one sign of carrier conducts, the coefficient depends on how the relaxation time changes with energy, and not on its length. The second set of values has scattering in proportion to the density of states, which in doped crystals missed measurements by more, nearly always falling short, and sometimes had the wrong sign.", "Doping only moves the Fermi level in the static crystal's bands, which is crude at 10²¹ per cm³. Phonon drag and polarons are left out, and whether the crystal can be so doped or so heated isn't calculated.", "The remaining notes are on the crystal's structure and ground state.", "The gap in r²SCAN is typically 20 to 30% too narrow, by our tests."], "caution": "Some of these results are doubtful; see the notes after them.", "values": {"net_doping_per_cm3": [1e+18, 1e+19, 1e+20, 1e+21], "seebeck_coefficient_microvolt_per_K": {"300 K": [617, 421, 236, 96], "600 K": [731, 533, 337, 159], "900 K": [784, 585, 388, 198]}, "seebeck_coefficient_with_scattering_by_density_of_states_microvolt_per_K": {"300 K": [512, 318, 151, 58], "600 K": [645, 447, 257, 103], "900 K": [710, 512, 317, 138]}, "seebeck_coefficient_by_axis_microvolt_per_K": {"a": {"300 K": [614, 418, 233, 96], "600 K": [730, 532, 337, 160], "900 K": [785, 587, 390, 200]}, "c": {"300 K": [626, 429, 244, 95], "600 K": [732, 534, 338, 155], "900 K": [779, 581, 383, 191]}}, "conductivity_over_relaxation_time_1e18_per_ohm_m_s": {"300 K": [0.024, 0.24, 2.3, 23], "600 K": [0.022, 0.22, 2.2, 22], "900 K": [0.021, 0.21, 2.1, 20]}, "conductivity_over_relaxation_time_by_axis_1e18_per_ohm_m_s": {"a": {"300 K": [0.026, 0.26, 2.5, 24], "600 K": [0.024, 0.24, 2.4, 23], "900 K": [0.022, 0.22, 2.2, 21]}, "c": {"300 K": [0.02, 0.2, 2.0, 20], "600 K": [0.019, 0.19, 1.9, 19], "900 K": [0.018, 0.18, 1.8, 17]}}, "fermi_level_below_the_valence_band_top_eV": {"300 K": [-0.11, -0.05, 0.02, 0.13], "600 K": [-0.29, -0.17, -0.04, 0.11], "900 K": [-0.5, -0.32, -0.14, 0.07]}, "conductivity_mass_in_electron_masses": {"300 K": [1.2, 1.2, 1.2, 1.2], "600 K": [1.3, 1.3, 1.3, 1.3], "900 K": [1.4, 1.4, 1.4, 1.4]}, "seebeck_mass_in_electron_masses": {"300 K": [2.6, 2.6, 2.8, 3.4], "600 K": [3.1, 3.1, 3.2, 3.3], "900 K": [3.1, 3.2, 3.2, 3.1]}, "highest_power_factor_over_relaxation_time_1e10_W_per_m_K2_s": {"300 K": 21, "600 K": 55, "900 K": 77}, "doping_at_that_power_factor_per_cm3": {"300 K": 8e+20, "600 K": 1e+21, "900 K": 1e+21}, "seebeck_coefficient_at_that_power_factor_microvolt_per_K": {"300 K": 106, "600 K": 159, "900 K": 198}, "gap_of_these_bands_eV": 2.17}, "structure": {"cell": {"a": 5.691, "c": 11.155}, "sites": [["Mg", "4d", 0, 0.5, 0.25], ["Hg", "2a", 0, 0, 0], ["Zn", "2b", 0, 0, 0.5], ["S", "8i", 0.2326, 0.2326, 0.374]], "relaxed_in": "r²SCAN", "starting_structure": "a calculated one from the Alexandria database"}, "ground_state": {"method": "r²SCAN", "program": "dft", "energy_above_hull_meV_per_atom": 29, "magnetic_order": "none"}, "notes_on_the_results": {"notes": ["The bands have a gap of 2.17 eV, against a gap of 2.18 eV without spin–orbit coupling.", "Within 0.3 eV of their top, the valence bands have maxima at Γ (one valley), at Γ (one valley, 0.02 eV lower) and at Γ (one valley, 0.09 eV lower).", "The highest power factor is sought among the dopings of 10¹⁷ to 10²¹ per cm³ that give the coefficient the carriers' own sign, and leave the Fermi level within 0.5 eV of the gap. At 600 and 900 K it is still rising at one of those limits."], "on_the_method": {"known_error": "In our only tests with gaps over 1 eV in r²SCAN, on three oxides and TiCoSb, whose gaps reach 2.2 eV, it fell short of all 14 measured coefficients, typically by a third."}}, "run_times": {"this_property": ["r²SCAN+SOC single point with band energies, 3 runs (8 atoms, 75 k-points): from 11 s (bands at 27 k-points) to 20 s (bands at 84 k-points) on 16 vCPUs (AMD EPYC), summing to 48 s.", "r²SCAN+SOC single point with band energies (8 atoms, 75 k-points, bands at 9 k-points): 21 s on 4 vCPUs (AMD EPYC).", "BoltzTraP2, band interpolation and Boltzmann transport (8 atoms, 14 bands, 156 irreducible k-points): 8 s on 4 vCPUs (AMD EPYC).", "BoltzTraP2, band interpolation and search for valleys (8 atoms, 14 bands, 156 irreducible k-points): 8 s on 4 vCPUs (Intel Xeon).", "Together these used 15 vCPU-minutes."]}}